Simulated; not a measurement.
{"formula": "Na3TeO3F3", "space_group": "R3", "property": "relaxed structure and formation energy", "method": {"name": "r²SCAN", "program": "dft", "known_error": "On oxides and halides in our tests, it missed measured formation enthalpies by 0.07 eV per atom and volumes by 1% on average. Its competing phases and elements may have used any of our builds. Put on one zero, their energies agreed within 0.13 meV per atom in nine of ten, but about one magnetic run in fifty ended in another state."}, "notes": ["A learned potential took the relaxation's first steps, and DFT finished it. No distortion of lower symmetry was looked for, except any that an order of spins or orbitals brings, so the crystal may be unstable against one.", "The values with spin–orbit coupling rest on a further run, with no atom moved. All the others leave it out.", "The hull is built from a list of measured and predicted phases of these elements, in the same method. Most of those were relaxed by a learned potential and then loosely by DFT, which in a few left the potential's cell as it was.", "A label such as Na1 counts that element's sites, in the structure's order.", "The formation energy is relative to bcc Na, trigonal Te, O₂ molecules and F₂ molecules.", "Our list of phases has no other structure of this formula, so none was compared.", "The gap in r²SCAN is typically 20 to 30% too narrow, by our tests."], "values": {"formation_energy_eV_per_atom": -2.105, "energy_above_hull_meV_per_atom": 38, "cohesive_energy_eV_per_atom": 3.77, "band_gap_eV": 3.36, "gap_is_direct": false, "least_direct_gap_eV": 3.42, "density_g_per_cm3": 3.76, "volume_Å3_per_atom": 13.3, "magnetic_order": "none", "formation_energy_with_spin_orbit_eV_per_atom": -2.098, "band_gap_with_spin_orbit_eV": 3.36, "least_direct_gap_with_spin_orbit_eV": 3.42, "dimensions_of_bonding": 3, "is_polar": true, "nearest_neighbours_Å": {"Te–O": 1.83, "Te–F": 2.03, "Na–O": 2.3, "Na–F": 2.34}, "neighbours": {"Na1": "3 F at 2.35 Å and 3 O at 2.39 Å", "Na2": "3 F at 2.34 Å and 3 O at 2.35 Å [NaF₃O₃ octahedron, angles 85 to 98°]", "Na3": "3 O at 2.30 Å and 3 F at 2.43 Å", "Te": "3 O at 1.83 Å and 3 F at 2.03 Å", "O": "1 Te at 1.83 Å and 3 Na (1 at 2.30, 1 at 2.35 and 1 at 2.39 Å)", "F": "1 Te at 2.03 Å and 3 Na (1 at 2.34, 1 at 2.35 and 1 at 2.43 Å)"}, "shortest_distances_of_other_pairs_Å": {"Na–Na": 2.99}, "lowest_mixture_of_other_formulas": [{"formula": "NaF", "space_group": "Fm-3m", "share_of_atoms": 0.6, "formation_energy_eV_per_atom": -2.951, "structure_is_from": "the Materials Project"}, {"formula": "TeO3", "space_group": "R-3c", "share_of_atoms": 0.4, "formation_energy_eV_per_atom": -0.932, "structure_is_from": "the Materials Project"}], "energy_above_that_mixture_meV_per_atom": 38}, "structure": {"cell": {"a": 5.659, "c": 14.388}, "sites": [["Na", "3a", 0, 0, 0], ["Na", "3a", 0, 0, 0.2081], ["Na", "3a", 0, 0, 0.4864], ["Te", "3a", 0, 0, 0.7209], ["O", "9b", 0.0191, 0.3978, 0.4399], ["F", "9b", 0.0943, 0.6983, 0.2886]], "relaxed_in": "r²SCAN", "before_relaxation": {"source": "a calculated one from the Open Quantum Materials Database", "space_group": "R3", "cell": {"a": 5.57, "c": 14.151}, "sites": [["Na", "3a", 0, 0, 0], ["Na", "3a", 0, 0, 0.215], ["Na", "3a", 0, 0, 0.4912], ["Te", "3a", 0, 0, 0.7273], ["O", "9b", 0.0114, 0.3906, 0.4467], ["F", "9b", 0.0885, 0.6991, 0.2923]]}}, "notes_on_the_results": {"notes": ["Through its 3 O and 3 F, Na1 shares a face with 1 Na, edges with 3 Te, and corners with 9 Na (Na–F/O–Na 105 to 121°). Through its 3 O and 3 F, Na2 shares a face with 1 Na, edges with 3 Na, and corners with 3 Na (Na–F–Na 105°) and 6 Te. Through its 3 O and 3 F, Na3 shares a face with 1 Te, edges with 3 Na, and corners with 6 Na (Na–O/F–Na 114 to 121°) and 3 Te. Through its 3 O and 3 F, Te shares a face with 1 Na, edges with 3 Na, and corners with 9 Na.", "No moments survive from a start with parallel spins.", "The band gap is indirect, from the zone-boundary point k = (0.5, 0, 0.5) to Γ. The least direct gap lies at Γ. Here k is in the reciprocal axes of the conventional cell."]}, "run_times": {"relaxation_and_ground_state": ["The learned potential PET-MAD, first guess at the structure, which DFT may not use (10 atoms): 18 s on 4 vCPUs (AMD EPYC).", "r²SCAN single point, 3 runs (10 atoms): from 6 s (4×4×4 k-mesh) to 19 s (7×7×7 k-mesh) on 4 vCPUs (Intel Xeon), summing to 38 s.", "r²SCAN relaxation (10 atoms, 4×4×4 k-mesh, 6 steps): 12 s on 4 vCPUs (Intel Xeon).", "r²SCAN single point with band energies, 2 runs (10 atoms, 4×4×4 k-mesh): 15 s (bands at 41 k-points) and 23 s (bands at 89 k-points) on 4 vCPUs (Intel Xeon).", "r²SCAN+SOC single point with band energies (10 atoms, 4×4×4 k-mesh, bands at 9 k-points): 16 s on 4 vCPUs (Intel Xeon).", "Together these used 8.1 vCPU-minutes."]}}